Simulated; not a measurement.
{"formula": "NaTlBr3", "space_group": "C2/c", "property": "orbital make-up of the electronic states", "method": {"name": "r²SCAN+rVV10, with Löwdin's projections of the states", "program": "our DFT code", "known_error": "In our tests on 61 crystals, our DFT code and VASP agreed within 0.05 eV on a centre and 1 point on a share nine times in ten, but another choice of orbitals often changes a share by 10 to 60% of itself, and typically moves a centre by 0.1 eV, or by 0.3 for an early metal's d and 0.7 for a metal's p."}, "notes": ["Our DFT code projects the states on free atoms' orbitals, made orthogonal by Löwdin's method, and our own script averages over energy, so counts and shares are approximate.", "A shell's centre is the mean energy of the middle 80% of its filled states, over all its element's atoms, and its marks are the means around their 10% and 90% points. Its count includes its share of the bonds, so a formally empty shell has one too.", "Energies are from the valence-band top, and states are counted down to −17 eV. A shell may have gaps between its marks, so its centre is a mean and needn't be a level. Weight in a distant band can pull a mark far out, and the centre too.", "The shares of the highest filled and the lowest empty state are means over any states that are degenerate with them. Those within 0.3 eV can differ, since a flatter band nearby can outweigh that state.", "The rest of the states lies in shells that aren't named, such as most elements' outer s, or in no orbital, as between the atoms. Most metals' empty p shells aren't projected on, so their neighbours' counts and shares take in part of that weight.", "These states are calculated without spin–orbit coupling, which would split Br 4p and Tl 6p.", "The remaining notes are on the crystal's structure and ground state.", "The gap of a halide in r²SCAN+rVV10 is typically 25 to 35% too narrow, by our tests."], "structure": {"cell": {"a": 14.048, "b": 8.057, "c": 12.368, "beta": 115.69}, "sites": [["Na", "8f", 0.1386, 0.0834, 0.6357], ["Tl", "4c", 0.25, 0.25, 0], ["Tl", "4e", 0, 0.3171, 0.25], ["Br", "8f", 0.0595, 0.252, 0.0281], ["Br", "8f", 0.1604, 0.3888, 0.7776], ["Br", "8f", 0.186, 0.0592, 0.4001]], "relaxed_in": "r²SCAN+rVV10", "starting_structure": "a calculated one from the Alexandria database"}, "values": {"filled_shells": {"Tl 6s": {"electrons_per_atom": 1.5, "centre_eV": -4.35, "lower_mark_eV": -7.2, "upper_mark_eV": -0.3}, "Tl 6p": {"electrons_per_atom": 1.1, "centre_eV": null, "lower_mark_eV": null, "upper_mark_eV": -1.5}, "Br 4p": {"electrons_per_atom": 5.4, "centre_eV": -1.6, "lower_mark_eV": -3.3, "upper_mark_eV": -0.7}}, "shares_within_0.3_eV_of_the_valence_band_top_percent": {"Br 4p": 73, "Tl 6s": 25, "Tl 6p": 1, "the rest": 2}, "shares_within_0.3_eV_of_the_conduction_band_bottom_percent": {"Br 4p": 52, "Tl 6s": 39, "Tl 6p": 5, "the rest": 4}, "shares_of_the_highest_filled_state_percent": {"Br 4p": 72, "Tl 6s": 26, "the rest": 2}, "shares_of_the_lowest_empty_state_percent": {"Br 4p": 51, "Tl 6s": 37, "Tl 6p": 7, "the rest": 4}}, "ground_state": {"method": "r²SCAN+rVV10", "program": "our DFT code", "energy_above_hull_meV_per_atom": 53, "magnetic_order": "none"}, "notes_on_the_results": {"notes": ["Part of Tl 6p lies far down, among the s bands, which pull its lower mark down to −14.1 eV, and can pull its centre too, which comes out at −5.40 eV, so neither is given as a value."]}, "run_times": {"this_property": ["Our DFT code, r²SCAN+rVV10 single point with density of states (20 atoms, 4×4×4 k-mesh, 9×9×9 k-mesh for the density of states): 2.3 min on 16 vCPUs (Intel Xeon)."]}}